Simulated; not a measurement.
{"formula": "InTaS2", "space_group": "P6_3/mmc", "property": "optical response and colour of a metal", "method": {"name": "r²SCAN", "program": "dft", "known_error": "In our tests on 21 metals, its reflectance near 633 nm missed the measured one by 4 percentage points in the median, but by 19 to 28 in copper, TiN and AuAl₂, and in an earlier test by 38 in VN."}, "notes": ["The spectrum is that of independent particles, without local fields or spin–orbit coupling. The free electrons' damping isn't calculated, but taken as 0.1 eV. The transitions between bands are smeared by 0.1 eV, and their lifetimes, which would smooth peaks and dips, are left out.", "A reflectance is a flat surface's at normal incidence, and the colour is that of its mirror reflection in daylight. They and ε are means over polarisations. The film is free-standing and has that mean ε, and the sunlight is AM1.5G. The sphere is far smaller than the wavelength, and a value for a range is a mean over photon energy. The dip is the lowest clear local minimum from 390 to 750 nm, and its place is only rough.", "The lowest plasmon is taken as the first energy at which ε₁ rises through zero with an ε₂ under 2, or under 5 if that zero is sharp. The strongest peak of energy loss can lie far higher. Over 8 eV ε₁ often grazes zero, so the plasmon can be many eV wide, and another zero could have counted. Its energy hasn't been tested against measurement.", "The remaining notes are on the crystal's structure and ground state.", "A crystal with this formula and space group has been made, but this one began from another, predicted structure, and needn't have the same arrangement of atoms."], "structure": {"cell": {"a": 3.314, "c": 17.609}, "sites": [["In", "2a", 0, 0, 0], ["Ta", "2c", "1/3", "2/3", 0.25], ["S", "4e", 0, 0, 0.1618]], "relaxed_in": "r²SCAN", "starting_structure": "a calculated one from the Alexandria database"}, "values": {"unscreened_plasma_energy_of_free_electrons_eV": 3.99, "least_unscreened_plasma_energy_over_polarisations_eV": 2.88, "polarisation_of_plasmon_and_onset": "across c", "lowest_plasmon_eV": 19.74, "interband_onset_eV": null, "reflectance_percent": {"450 nm": 28, "550 nm": 33, "633 nm": 40, "650 nm": 37}, "permittivity_at_633_nm": {"ε1": 2.7, "ε2": 9.1}, "dip_in_reflectance": {"wavelength_nm": 460, "reflectance_percent": 28}, "interband_ε2": {"0.5 eV": 38, "0.75 eV": 37, "1 eV": 22, "1.25 eV": 8.6, "1.5 eV": 5.1, "2 eV": 8.9, "3 eV": 7.0, "5 eV": 8.4}, "colour_CIELAB": {"L*": 65, "a*": 7, "b*": 7, "C*": 10}, "sunlight_absorbed_by_an_opaque_piece_percent": 52, "daylight_through_a_10_nm_film_percent": 55, "width_of_hyperbolic_range_eV": 0.33, "absorption_of_a_small_sphere_in_water_um2_per_um3": {"400 to 700 nm": 18, "700 to 1350 nm": 9.5}, "mean_interband_ε2_from_800_to_2500_nm": 21}, "ground_state": {"method": "r²SCAN", "program": "dft", "energy_above_hull_meV_per_atom": 0, "magnetic_order": "none"}, "notes_on_the_results": {"notes": ["The free electrons' plasma energy is 3.99 eV (4.4 across c and 2.9 along c). The plasmon is given for light polarised across c, where the crystal conducts best. That polarisation's ε₁ first rises through zero at 1.84 eV, but with an ε₂ of 6.8 that is too damped to count as a plasmon. The lowest zero that is sharp, or has little loss, is the plasmon at 19.74 eV.", "Up to 8 eV, the mean ε₂ of the transitions between bands has local peaks of 8.9 at 2.0 eV, 9.2 at 3.3 eV and 11 at 5.4 eV. For light polarised across c, the ε₂ of the transitions between bands is already over 1 at 0.3 eV, the lowest energy that is looked at, so no onset is given. A clear window, in which it stays under 1 just above the plasmon, is looked for only where the plasmon lies under 5 eV.", "At 633 nm, by axis, ε is −0.64 + 10i across c and 9.4 + 7.0i along c. Depending on the polarisation, it reflects 44% across c and 32% along c, a contrast of 11 points by the unrounded values.", "Between 0.5 and 5 eV, a small sphere of it in water absorbs with its most prominent peak at 4.43 eV, where its cross-section for each volume is 42 μm² per μm³ and ε is 1.1 + 4.7i for the polarisation that absorbs most. The sphere's plasmon needs ε₁ near −3.5 and a small ε₂.", "From 1.33 eV to 1.66 eV the crystal is hyperbolic: ε₁ is negative for one polarisation and positive for another, and in both larger in size than ε₂. The loss matters least at 1.46 eV, where ε is −12 + 7.3i across c and 5.1 + 3.2i along c. Its lower end is set by the positive ε₁, and just beyond it ε is 3.9 + 4.0i along c. Its upper end is set by the negative ε₁, and just beyond it ε is −5.4 + 5.6i across c."]}, "run_times": {"this_property": ["r²SCAN single point with independent-particle optics (8 atoms, 507 k-points, 99 bands, k·p interpolation between the k-points): 54 s on 4 vCPUs (AMD EPYC)."]}}